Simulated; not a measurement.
{"formula": "C17H16N2S", "space_group": "P-1", "property": "refractive index and optical absorption", "method": {"name": "r²SCAN+rVV10 by independent particles, moved to HSE06's gap, without excitons, local fields, phonons or spin–orbit coupling", "program": "dft", "known_error": "In our tests on three crystals of molecules or rare-gas atoms the refractive index was 6 to 9% too high, partly because their relaxed cells are denser than the measured ones."}, "notes": ["Local fields, which are strong in a molecule or a molecular ion, would lower the index most along its bonds, and can halve the birefringence.", "The onsets rest on HSE06's gap, which is too narrow in such crystals, and leave out excitons, which lower a real edge and so take back much of that error, or reverse it. In our two tests, that gap lay 0.3 and 0.4 eV above the measured edge of absorption.", "Coordinates of k are in the reciprocal axes of the conventional cell."], "caution": "The crystal's structure or ground state is in some doubt; see the notes after the results.", "structure": {"cell": {"a": 8.131, "b": 9.401, "c": 9.648, "alpha": 88.47, "beta": 71.62, "gamma": 84.77}, "sites": [["C", "2i", 0.0044, 0.3809, 0.3648], ["C", "2i", 0.0225, 0.3237, 0.8886], ["C", "2i", 0.0448, 0.4831, 0.26], ["C", "2i", 0.0796, 0.1669, 0.5002], ["C", "2i", 0.0792, 0.4173, 0.775], ["C", "2i", 0.079, 0.1366, 0.0518], ["C", "2i", 0.0921, 0.8391, 0.8507], ["C", "2i", 0.1223, 0.2731, 0.3955], ["C", "2i", 0.1361, 0.2178, 0.9259], ["C", "2i", 0.1844, 0.0241, 0.0899], ["C", "2i", 0.2227, 0.0709, 0.5003], ["C", "2i", 0.2688, 0.4161, 0.6901], ["C", "2i", 0.3178, 0.1928, 0.8243], ["C", "2i", 0.374, 0.1047, 0.3972], ["C", "2i", 0.3917, 0.3343, 0.7628], ["C", "2i", 0.4102, 0.4218, 0.8874], ["C", "2i", 0.4292, 0.6943, 0.3507], ["H", "2i", 0.0514, 0.8398, 0.4264], ["H", "2i", 0.1146, 0.6693, 0.0483], ["H", "2i", 0.1303, 0.6256, 0.5693], ["H", "2i", 0.1804, 0.4902, 0.1962], ["H", "2i", 0.2155, 0.9796, 0.5721], ["H", "2i", 0.2883, 0.3687, 0.5825], ["H", "2i", 0.2848, 0.4452, 0.9713], ["H", "2i", 0.3048, 0.526, 0.6694], ["H", "2i", 0.312, 0.1277, 0.7335], ["H", "2i", 0.34, 0.754, 0.3019], ["H", "2i", 0.3776, 0.5922, 0.391], ["H", "2i", 0.4035, 0.1327, 0.8766], ["H", "2i", 0.4357, 0.7544, 0.4442], ["H", "2i", 0.462, 0.5233, 0.8467], ["H", "2i", 0.5029, 0.0511, 0.3721], ["H", "2i", 0.4982, 0.3627, 0.9381], ["N", "2i", 0.2321, 0.8183, 0.7704], ["N", "2i", 0.2667, 0.9293, 0.122], ["S", "2i", 0.3432, 0.2524, 0.299]], "relaxed_in": "r²SCAN+rVV10", "starting_structure": "a measured one from the Crystallography Open Database"}, "values": {"refractive_index_at_long_wavelengths": 2.07, "electronic_permittivity": 4.55, "refractive_index_at_589_nm": 3.17, "refractive_index_at_589_nm_by_polarisation": {"at 46° from c": 1.62, "at 38° from a": 1.96, "at 43° from b": 5.92}, "birefringence_at_long_wavelengths": 1.201, "birefringence_at_589_nm": 4.301, "abbe_number": null, "onset_of_direct_absorption_at_1_per_μm_eV": 2.17, "onset_above_band_gap_eV": 0.01, "onset_of_direct_absorption_at_10_per_μm_eV": 2.17, "direct_absorption_at_589_nm_per_μm": 0, "efficiency_of_an_ideal_solar_cell_0.5_μm_thick_by_direct_absorption_percent": 15.2}, "ground_state": {"method": "r²SCAN+rVV10", "program": "dft", "energy_above_hull_meV_per_atom": 220, "magnetic_order": "none"}, "notes_on_the_results": {"notes": ["Every transition is moved up by 0.49 eV, which makes the least direct gap 2.17 eV, as in HSE06. That is also its band gap, to within 0.02 eV.", "The transition across r²SCAN+rVV10's least direct gap, at a point near k = (0.4, 0.37, 0.38), is allowed: its Kane energy 2|p|²/m is 1.99 eV, as a mean over polarisations.", "Some polarisation reaches 1 per μm at 2.17 eV, but from 2.80 to 3.27 eV none does, and only at 3.42 eV do they all. The first polarisation lies at 44° from b and the last at 43° from c, 84° apart. In between, the strongest absorption falls back to 0.00 per μm, at 2.88 eV.", "Up to 9 eV, the mean ε₂, smoothed by 0.1 eV, has 5 peaks, of which the lowest in energy and the most prominent are 13 at 2.3 eV, 1.0 at 3.5 eV, 2.7 at 7.9 eV and 2.3 at 8.9 eV.", "The mean index doesn't rise from 656 nm to 486, where it is 2.55 and 2.41, so it has no Abbe number.", "The mean indices, the absorption, its onsets and the efficiency are from n and k averaged over the three principal polarisations, whose permittivities are the eigenvalues of the complex tensor. The electronic permittivity is the mean of those eigenvalues in the static limit, and so needn't be the mean index squared.", "Sunlight (AM1.5G) offers 11.3 mA/cm² above the band gap of 2.16 eV, of which a film 500 nm thick on a mirror, with no reflection at its front, absorbs 8.9. With only the radiative loss of a perfect absorber with that gap, a film's efficiency would be 15.2%.", "At photon energies where a polarisation has a negative ε₁ and an ε₂ under 0.05, it reflects light and hardly absorbs it, so its k counts as zero in the absorption, the onsets and the efficiency. That holds for a uniform film, and for these smeared lines, which have no far tails. Lines with tails could absorb much of that light, and so could a film of very fine grains, unless all three ε₁ are negative. Counting that k would raise the efficiency from 15.2 to 19.1%.", "The remaining notes are on the crystal's structure and ground state.", "In our tests on crystals of molecules, so narrow a gap in r²SCAN+rVV10 was typically 25 to 40% narrower than HSE06's, which may itself be too narrow."]}, "run_times": {"this_property": ["HSE06 single point with band energies (72 atoms, 18 k-points, bands at 8 k-points): 76 s on 32 vCPUs (Intel Xeon).", "r²SCAN+rVV10 single point with independent-particle optics (72 atoms, 24 k-points, 271 bands, k·p interpolation between the k-points): 89 s on 16 vCPUs (Intel Xeon).", "r²SCAN+rVV10 single point with independent-particle optics (72 atoms, 24 k-points, 1 k-point for the optics, 93 empty bands): 44 s on 16 vCPUs (Intel Xeon).", "Together these used 76 vCPU-minutes."]}}